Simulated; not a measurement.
{"formula": "Cu3TaSe4", "space_group": "P-43m", "property": "phonon spectrum", "method": {"name": "harmonic phonons by finite displacements in r²SCAN", "program": "The DFT code for the forces and phonopy 4.13 for the interpolation, with our own scripts for the force constants and sums", "known_error": "In our tests of r²SCAN on insulators without moments, the highest optical frequency at Γ, without any longitudinal shift, was typically 1.3% from the measured one (91 crystals) and the entropy at 298 K 1.2% (62), with nine in ten within about 6 and 4%, but one soft polar mode was 30% too low."}, "notes": ["The force constants are from frozen waves at 5 distinct wavevectors, on a superlattice that is at least 16 Å across.", "The LO–TO splitting is from Born charges and ε∞ found by perturbation theory with r²SCAN.", "The optical frequencies at Γ are without the shift of the longitudinal modes.", "The sums over the modes are given whether or not the crystal survives to each temperature, and leave out anharmonicity and thermal expansion.", "An instability between the calculated wavevectors could be missed, as could a weak one to a uniform strain.", "The Debye temperature is that of a Debye spectrum with the same mean frequency, and can lie far from the usual one, which rests on the sound waves.", "The dispersion's lines are in the reciprocal axes of the conventional cell, and run from Γ up to the wave that doubles the primitive cell. A point with * is interpolated, which is least sure for the lowest branches, and can make a real mode imaginary. At ζ = 0 the longitudinal modes have their shift for that direction.", "The values leave out spin–orbit coupling.", "The remaining notes are on the crystal's structure and ground state.", "r²SCAN puts Cu's and Ag's filled d levels too high, so such a compound's gap is typically 0.6 to 1.1 eV too narrow, and can close."], "values": {"has_imaginary_modes": false, "highest_frequency_cm-1": 284, "optical_frequencies_at_gamma_cm-1": [75, 75, 75, 119, 119, 119, 139, 139, 139, 170, 170, 170, 170, 170, 185, 185, 185, 248, 280, 280, 280], "highest_longitudinal_frequency_at_gamma_cm-1": 284, "frequencies_at_zone_boundary_cm-1": {"X": [37, 37, 67, 67, 72, 81, 123, 123, 124, 126, 136, 136, 165, 172, 172, 174, 175, 184, 184, 184, 249, 279, 279, 281], "M": [39, 56, 69, 69, 79, 79, 109, 125, 125, 130, 135, 136, 172, 173, 173, 176, 176, 176, 184, 188, 252, 280, 280, 281], "R": [43, 43, 43, 82, 82, 82, 106, 106, 132, 132, 132, 159, 174, 174, 174, 176, 176, 176, 186, 186, 255, 282, 282, 282]}, "dispersion_cm-1": {"(ζ, 0, 0)": {"ζ = 0": [0, 0, 0, 75, 75, 75, 119, 119, 119, 139, 139, 139, 170, 170, 171, 171, 171, 185, 185, 186, 248, 280, 280, 284], "ζ = 1/8*": [13, 13, 26, 74, 74, 76, 120, 120, 120, 138, 139, 139, 168, 171, 171, 171, 172, 185, 185, 185, 248, 280, 280, 284], "ζ = 1/4*": [25, 25, 49, 71, 71, 78, 121, 121, 122, 134, 138, 138, 166, 171, 171, 172, 174, 185, 185, 185, 248, 279, 279, 283], "ζ = 3/8*": [33, 33, 66, 68, 68, 80, 122, 122, 123, 129, 136, 136, 165, 172, 172, 174, 175, 184, 184, 185, 249, 279, 279, 282], "ζ = 1/2": [37, 37, 67, 67, 72, 81, 123, 123, 124, 126, 136, 136, 165, 172, 172, 174, 175, 184, 184, 184, 249, 279, 279, 281]}, "(ζ, ζ, 0)": {"ζ = 0": [0, 0, 0, 75, 75, 75, 119, 119, 119, 139, 139, 139, 170, 170, 171, 171, 171, 185, 185, 186, 248, 280, 280, 284], "ζ = 1/8*": [19, 23, 33, 73, 74, 75, 120, 120, 121, 136, 139, 139, 168, 170, 171, 172, 173, 185, 185, 185, 248, 279, 280, 284], "ζ = 1/4*": [36, 41, 58, 68, 73, 76, 122, 122, 125, 126, 137, 138, 168, 171, 172, 173, 174, 182, 184, 186, 249, 279, 279, 283], "ζ = 3/8*": [45, 50, 67, 68, 74, 77, 115, 124, 125, 129, 136, 136, 170, 172, 173, 175, 176, 179, 184, 187, 251, 280, 280, 281], "ζ = 1/2": [39, 56, 69, 69, 79, 79, 109, 125, 125, 130, 135, 136, 172, 173, 173, 176, 176, 176, 184, 188, 252, 280, 280, 281]}, "(ζ, ζ, ζ)": {"ζ = 0": [0, 0, 0, 75, 75, 75, 119, 119, 119, 139, 139, 139, 170, 170, 171, 171, 171, 185, 185, 186, 248, 280, 280, 284], "ζ = 1/8*": [26, 26, 39, 72, 74, 74, 121, 121, 121, 135, 135, 141, 169, 169, 171, 173, 173, 184, 185, 185, 248, 279, 279, 284], "ζ = 1/4": [45, 45, 63, 67, 74, 74, 123, 123, 125, 126, 126, 146, 170, 170, 173, 174, 174, 181, 186, 186, 250, 280, 280, 283], "ζ = 3/8*": [47, 47, 50, 77, 77, 79, 112, 112, 130, 130, 130, 153, 173, 173, 175, 176, 176, 177, 186, 186, 253, 281, 281, 283], "ζ = 1/2": [43, 43, 43, 82, 82, 82, 106, 106, 132, 132, 132, 159, 174, 174, 174, 176, 176, 176, 186, 186, 255, 282, 282, 282]}}, "density_of_states": {"bin_width_cm-1": 20, "percent_of_modes": [0, 2, 8, 14, 1, 3, 19, 3, 23, 11, 0, 0, 4, 6, 6]}, "mean_frequency_cm-1": 152, "mean_frequency_by_element_cm-1": {"Cu": 131, "Ta": 160, "Se": 165}, "debye_temperature_of_the_mean_frequency_K": 291, "widest_gap_cm-1": 60, "branch_groups": [{"branches": 6, "range_cm-1": [0, 82], "kinetic_energy_percent": {"Se": 43, "Cu": 42, "Ta": 15}}, {"branches": 14, "range_cm-1": [106, 188], "kinetic_energy_percent": {"Se": 48, "Cu": 45}}, {"branches": 1, "range_cm-1": [248, 255], "kinetic_energy_percent": {"Se": 94}}, {"branches": 3, "range_cm-1": [279, 284], "kinetic_energy_percent": {"Se": 59, "Ta": 35}}], "zero_point_energy_meV_per_atom": 28.2, "vibrational_free_energy_meV_per_atom": {"50 K": 27, "100 K": 23, "200 K": 1, "298 K": -32, "600 K": -176, "1000 K": -427}, "vibrational_entropy_J_per_K_mol_atoms": {"50 K": 4.9, "100 K": 13.7, "200 K": 27.5, "298 K": 36.7, "600 K": 53.7, "1000 K": 66.3}, "isochoric_heat_capacity_J_per_K_mol_atoms": {"50 K": 8.5, "100 K": 16.9, "200 K": 22.3, "298 K": 23.7, "600 K": 24.6, "1000 K": 24.8}, "isochoric_specific_heat_at_298_K_J_per_g_K": 0.275, "mean_on_site_force_constant_N_per_m": {"Cu": 75, "Ta": 366, "Se": 151}, "rms_displacement_along_one_axis_at_298_K_Å": {"Cu": 0.12, "Ta": 0.081, "Se": 0.101}, "rms_displacement_along_one_axis_at_0_K_Å": {"Cu": 0.05, "Ta": 0.03, "Se": 0.042}}, "structure": {"cell": {"a": 5.669}, "sites": [["Cu", "3c", 0, 0.5, 0.5], ["Ta", "1b", 0.5, 0.5, 0.5], ["Se", "4e", 0.2513, 0.2513, 0.2513]], "relaxed_in": "r²SCAN", "starting_structure": "a calculated one from the Materials Project"}, "ground_state": {"method": "r²SCAN", "program": "dft", "energy_above_hull_meV_per_atom": 0, "magnetic_order": "none"}, "notes_on_the_results": {"notes": ["The zone's boundary is listed only where a wave doubles the cell. The softest mode there has 44% of its kinetic energy on Se, 29% on Cu and 27% on Ta, and moves the atoms mostly across the wavevector. Cu moves furthest."]}, "run_times": {"this_property": ["r²SCAN single point, 5 runs (8 atoms, 128 k-points): 13 to 36 s each on 4 vCPUs (AMD EPYC), summing to 2.5 min.", "r²SCAN single point, 17 runs: from 17 s (16 atoms, 64 k-points) to 45 s (32 atoms, 32 k-points) on 16 vCPUs, summing to 8.2 min.", "r²SCAN DFPT permittivity and Born charges with their ground state (8 atoms, 5×5×5 k-mesh, further k-points of its own for the field's response): 21 s on 4 vCPUs (AMD EPYC).", "phonopy, phonon spectrum and thermal properties from given force constants (8 atoms): 3 s on 4 vCPUs (AMD EPYC).", "phonopy, phonon density of states from given force constants (8 atoms): 2 s on 4 vCPUs (AMD EPYC).", "phonopy, phonon dispersion from given force constants (8 atoms): 2 s on 4 vCPUs (AMD EPYC).", "Together these used 2.4 vCPU-hours."]}}